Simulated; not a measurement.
{"formula": "BiTa7O19", "space_group": "P6_322", "property": "band gap", "method": {"name": "HSE06, without phonons or spin–orbit coupling, but for the values that name the coupling", "program": "dft"}, "notes": ["The change that spin–orbit coupling makes to the gap is from HSE06 made self-consistent with it.", "HSE06's band edges weren't searched for again with the coupling, so its gap with that may really be narrower."], "caution": "The crystal's structure or ground state is in some doubt; see the notes after the results.", "structure": {"cell": {"a": 6.237, "c": 20.11}, "sites": [["Bi", "2c", "1/3", "2/3", 0.25], ["Ta", "2d", "1/3", "2/3", 0.75], ["Ta", "12i", 0.0026, 0.3597, 0.9059], ["O", "4f", "1/3", "2/3", 0.1125], ["O", "4f", "1/3", "2/3", 0.5907], ["O", "6g", 0.3968, 0, 0], ["O", "12i", 0.0024, 0.2459, 0.4036], ["O", "12i", 0.0478, 0.4302, 0.8065]], "relaxed_in": "r²SCAN", "starting_structure": "a calculated one from the Materials Project"}, "values": {"band_gap_eV": 4.35, "gap_type": "indirect", "valence_top_at": "K", "conduction_bottom_at": "M", "least_direct_gap_eV": 4.41, "least_direct_gap_at": "K", "band_gap_with_spin_orbit_eV": 4.01, "gap_type_with_spin_orbit": "direct, or nearly so", "least_direct_gap_with_spin_orbit_eV": 4.01}, "ground_state": {"method": "r²SCAN", "program": "dft", "energy_above_hull_meV_per_atom": 9, "band_gap_eV": 3.49, "band_gap_with_spin_orbit_eV": 3.23, "magnetic_order": "none"}, "notes_on_the_results": {"notes": ["The remaining notes are on the crystal's structure and ground state.", "The crystal lies 9 meV per atom above another structure of this formula, a measured one (COD 1561859) in space group P-6c2.", "The ground state's band edges weren't searched for again with spin–orbit coupling, so its gap with that may be too wide."], "on_the_method": {"known_error": "In our tests on 35 oxides of early transition metals to which it gave over 4 eV, HSE06's gap was always wider than the measured one, mostly an edge of absorption, by 1.0 eV on average."}}, "run_times": {"this_property": ["HSE06 single point with band energies, 2 runs (54 atoms, 9 k-points): 49 s (bands at 1 k-point) and 1.8 min (bands at 4 k-points) on 16 vCPUs (AMD EPYC).", "HSE06+SOC single point with band energies (54 atoms, 9 k-points, bands at 1 k-point): 3.0 min on 32 vCPUs (AMD EPYC).", "Together these used 2.3 vCPU-hours."]}}